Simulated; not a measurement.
{"formula": "Li3AlAs2", "space_group": "Ibam", "property": "effective masses", "method": {"name": "r²SCAN without spin–orbit coupling or phonons, as the bare bands' conductivity masses, averaged over each edge's carriers at 300 K", "program": "The DFT code and BoltzTraP2 26.3.1", "known_error": "In our tests against HSE06 with spin–orbit coupling, r²SCAN's mean masses were 8% off for the electrons of 12 semiconductors and 13% off for the holes of nine, which were mostly too light."}, "notes": ["A carrier's mass is the harmonic mean over directions.", "The distance to the next band is the least at one k-point, among the states within 0.1 eV of the edge.", "Coordinates of k are in the reciprocal axes of the conventional cell.", "The remaining notes are on the crystal's structure and ground state.", "The gap in r²SCAN is typically 20 to 30% too narrow, by our tests."], "values": {"electron_mass_mₑ": 0.61, "electron_masses_by_direction_mₑ": {"along b": 0.4, "along a": 0.59, "along c": 1.4}, "electron_density_of_states_mass_mₑ": 0.95, "effective_density_of_conduction_states_at_300_K_per_cm3": 2.3e+19, "conduction_bottom_at": "zone-boundary point k = (0, 1, 0)", "distance_to_the_next_conduction_band_eV": 0.15, "hole_mass_mₑ": 0.54, "hole_masses_by_direction_mₑ": {"along c": 0.39, "along a": 0.49, "along b": 1.1}, "hole_density_of_states_mass_mₑ": 0.87, "effective_density_of_valence_states_at_300_K_per_cm3": 2e+19, "valence_top_at": "Γ", "distance_to_the_next_valence_band_eV": 0.11}, "structure": {"cell": {"a": 5.624, "b": 12.885, "c": 5.904}, "sites": [["Li", "4a", 0, 0, 0.25], ["Li", "8j", 0.2454, 0.1813, 0], ["Al", "4b", 0.5, 0, 0.25], ["As", "8j", 0.2326, 0.3831, 0]], "relaxed_in": "r²SCAN", "starting_structure": "a calculated one, made by putting other elements into a structure from the Materials Project or the Crystallography Open Database and relaxing it with the learned potential PET-OMat"}, "ground_state": {"method": "r²SCAN", "program": "dft", "energy_above_hull_meV_per_atom": 0, "magnetic_order": "none"}, "run_times": {"this_property": ["r²SCAN single point with band energies, 2 runs (12 atoms, 48 k-points): 6 s (bands at 1 k-point) and 8 s (bands at 54 k-points) on 4 vCPUs.", "r²SCAN single point with band energies, 5 runs (12 atoms, 48 k-points): from 6 s (bands at 263 k-points) to 12 s (bands at 320 k-points) on 16 vCPUs, summing to 44 s.", "BoltzTraP2, band interpolation and Boltzmann transport (12 atoms, 5 bands, 807 irreducible k-points): 35 s on 4 vCPUs (AMD EPYC).", "Together these used 15 vCPU-minutes."]}}